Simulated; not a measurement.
{"formula": "V6CoAl", "space_group": "Pm-3", "property": "plasma frequency and Fermi velocity", "method": {"name": "r²SCAN", "program": "The DFT code and BoltzTraP2 26.3.1", "known_error": "In our tests on 28 metals, its plasma frequencies missed the measured ones by 13% in the median and were mostly too high, most of all in the magnets Fe and FeSn, at 1.7 and 2.6 times the measured."}, "notes": ["BoltzTraP2 interpolated the bands from 121 irreducible k-points. The sums over the Fermi surface are at 300 K, without spin–orbit coupling. The plasma frequency is Drude's, unscreened. All electrons are taken to have one mean free path λ, which isn't calculated. Correlations that make electrons heavier are left out.", "The remaining notes are on the crystal's structure and ground state.", "r²SCAN puts the magnetic metals Cr, Fe and Co too low in energy beside many of their compounds, so one that has been made can seem unstable, most of all where that element is among its competing phases."], "values": {"plasma_frequency_eV": 3.0, "rms_fermi_velocity_1e5_m_per_s": 2.02, "resistivity_times_mean_free_path_1e-16_ohm_m2": 12.4}, "structure": {"cell": {"a": 4.691}, "sites": [["V", "6f", 0.2432, 0, 0.5], ["Co", "1a", 0, 0, 0], ["Al", "1b", 0.5, 0.5, 0.5]], "relaxed_in": "r²SCAN", "starting_structure": "a calculated one from the Open Quantum Materials Database"}, "ground_state": {"method": "r²SCAN", "program": "dft", "energy_above_hull_meV_per_atom": 62, "magnetic_order": "none"}, "notes_on_the_results": {"notes": ["On their own k-mesh, these sums have 1.09 states per eV and atom at the Fermi level."]}, "run_times": {"this_property": ["r²SCAN single point with band energies, 2 runs (8 atoms, 432 k-points): 9 s (bands at 48 k-points) and 12 s (bands at 121 k-points) on 4 vCPUs (AMD EPYC).", "r²SCAN single point with band energies (8 atoms, 432 k-points, bands at 320 k-points): 10 s on 16 vCPUs (AMD EPYC).", "BoltzTraP2, band interpolation and Boltzmann transport, 2 runs (8 atoms, 6 bands): 4 s (48 irreducible k-points) and 5 s (121 irreducible k-points) on 4 vCPUs (AMD EPYC).", "Together these used 4.7 vCPU-minutes."]}}